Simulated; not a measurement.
{"formula": "Y2Zr2O5Se2", "space_group": "I4/mmm", "property": "dielectric response", "method": {"name": "r²SCAN perturbation theory, at 0 K", "program": "dft", "known_error": "In our tests against measurements, in r²SCAN, electronic permittivities over 5, in transition metals' compounds, were typically 16% too high (12 crystals), and static ones under 20 in those compounds were 13% off (10, mostly measured at room temperature)."}, "notes": ["The indices and the reflectance, at normal incidence, hold well below the gap and above the vibrations, and the polarisability is by Clausius and Mossotti's relation. A single permittivity is a mean over directions, and the single index and the reflectance follow from the mean electronic permittivity. The principal indices are listed lowest first, and the birefringence is their spread.", "Tensors have x along a and y in the plane of a and b, and a Born tensor is that of the atom at its site's listed position, with a row for each direction of the field. An element's sites are numbered in the structure's order.", "The listed frequencies are harmonic, at Γ and transverse, with each degenerate set given once. Stability away from Γ wasn't calculated.", "The remaining notes are on the crystal's structure and ground state.", "The gap in r²SCAN is typically 20 to 30% too narrow, by our tests."], "caution": "Some of these results are doubtful; see the notes after them.", "structure": {"cell": {"a": 3.957, "c": 24.482}, "sites": [["Y", "4e", 0, 0, 0.3334], ["Zr", "4e", 0, 0, 0.08], ["O", "2a", 0, 0, 0], ["O", "8g", 0, 0.5, 0.1044], ["Se", "4e", 0, 0, 0.2069]], "relaxed_in": "r²SCAN", "starting_structure": "a calculated one from the Alexandria database"}, "values": {"static_permittivity": 17.4, "electronic_permittivity": 5.4, "ionic_permittivity": 12.0, "refractive_index": 2.32, "principal_refractive_indices": [2.27, 2.349, 2.349], "birefringence": 0.079, "reflectance_below_the_gap": 0.159, "electronic_polarisability_Å3_per_formula_unit": 27.2, "static_permittivity_tensor": [[18.6, 0, 0], [0, 18.6, 0], [0, 0, 15.1]], "electronic_permittivity_tensor": [[5.52, 0, 0], [0, 5.52, 0], [0, 0, 5.15]], "born_charges_e": [{"site": "Y", "mean": 3.65, "tensor": [[3.99, 0, 0], [0, 3.99, 0], [0, 0, 2.99]]}, {"site": "Zr", "mean": 5.8, "tensor": [[5.29, 0, 0], [0, 5.29, 0], [0, 0, 6.82]]}, {"site": "O1", "mean": -3.12, "tensor": [[-0.94, 0, 0], [0, -0.94, 0], [0, 0, -7.48]]}, {"site": "O2", "mean": -2.84, "tensor": [[-1.94, 0, 0], [0, -4.44, 0], [0, 0, -2.14]]}, {"site": "Se", "mean": -2.21, "tensor": [[-2.43, 0, 0], [0, -2.43, 0], [0, 0, -1.79]]}], "infrared_active_frequencies_cm-1": [109, 148, 161, 174, 196, 249, 409, 563, 825], "permittivity_that_each_adds": [0.03, 1.0, 2.98, 0.52, 0.9, 4.07, 0.98, 1.13, 0.42], "other_optical_frequencies_cm-1": [59, 126, 127, 173, 197, 245, 283, 300, 303, 521, 564], "highest_polar_longitudinal_frequency_cm-1": 940}, "ground_state": {"method": "r²SCAN", "program": "dft", "energy_above_hull_meV_per_atom": 43, "magnetic_order": "none"}, "notes_on_the_results": {"notes": ["The k-mesh may be coarse for the vibrations. It wasn't refined further, since a small error in their forces would change the static permittivity by under 4%.", "Of the 12.0 that the ions add to the mean permittivity, 4.07 comes from the vibration at 249 cm⁻¹ (kinetic energy 76% O and 23% Zr), 2.98 from that at 161 cm⁻¹ (55% Y, 32% Se and 12% O) and 1.13 from that at 563 cm⁻¹ (95% O). The lowest vibration that adds 0.1 or more is at 148 cm⁻¹ (56% Se and 41% Zr), and adds 1.00. The polar vibrations' mean frequency, weighted by what each adds and taken over inverse squares, is 208 cm⁻¹.", "The lowest optical vibration's kinetic energy is 37% Zr, 35% Y, 14% O and 13% Se, and the highest one's 94% O.", "The structure's symmetry forbids piezoelectricity."]}, "run_times": {"this_property": ["r²SCAN DFPT Γ-point phonons, permittivity and Born charges with their ground state (11 atoms, 100 k-points, further k-points of its own for the field's response): 29 s on 16 vCPUs (AMD EPYC)."]}}